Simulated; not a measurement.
{"formula": "Ag8SiS6", "space_group": "Pna2_1", "property": "the band gap in LAK, TASK, mTASK or HLE17, semilocal stand-ins for a hybrid", "method": {"name": "a meta-GGA made for gaps, starting from the crystal as relaxed in r²SCAN", "program": "VASP 6.6.1", "settings": {"functional": "TASK"}, "run_in": "TASK", "in_general": "Each meta-GGA is self-consistent on the ground state's structure and magnetic order, without spin–orbit coupling. Against measured gaps, our mean signed errors for s–p semiconductors and for insulators over 4.5 eV were: TASK +0.1 and −0.5 eV, mTASK +0.4 and +0.5, LAK −0.2 and −2.4, HLE17 −0.3 and −1.7, and r²SCAN −0.6 and −2.5. All were low for oxides with empty d shells, and TASK averaged −0.7 in oxides and fluorides. VASP gives the levels, and our own scripts find the band edges. Any check in GPAW calls Libxc through a wrapper of our own for LAK and HLE17, and makes some of its PAW files afresh."}, "values": {"band_gap_in_TASK_in_eV": 1.66, "excess_of_the_least_direct_gap_over_the_band_gap_in_TASK_in_eV": 0}, "structure": {"cell": {"a": 15.084, "b": 7.463, "c": 10.571}, "sites": [["Ag", "4a", 0.0125, 0.0155, 0], ["Ag", "4a", 0.0611, 0.2333, 0.2249], ["Ag", "4a", 0.0684, 0.5717, 0.9063], ["Ag", "4a", 0.0888, 0.607, 0.5813], ["Ag", "4a", 0.1325, 0.2682, 0.7569], ["Ag", "4a", 0.2243, 1.0028, 0.9708], ["Ag", "4a", 0.2308, 0.8765, 0.5767], ["Ag", "4a", 0.2404, 0.6299, 0.7915], ["Si", "4a", 0.1233, 0.732, 0.2378], ["S", "4a", 0.0075, 0.7275, 0.1214], ["S", "4a", 0.1137, 0.8259, 0.7559], ["S", "4a", 0.1214, 0.502, 0.3589], ["S", "4a", 0.1204, 0.269, -0.0058], ["S", "4a", 0.1275, 0.9642, 0.3579], ["S", "4a", 0.236, 0.728, 0.1166]], "relaxed_in": "r²SCAN", "starting_structure": "a measured one from the Crystallography Open Database"}, "notes_on_the_results": {"notes": ["Band gap in TASK, by VASP, on the structure that r²SCAN gave: 1.66 eV, direct, at Γ.", "Band gap in r²SCAN itself, by our DFT code in the ground state: 1.08 eV, direct, at Γ."]}, "run_times": {"this_calculation": ["VASP, TASK ground state and band-edge search (60 atoms, 12 k-points): 2.7 h on 16 vCPUs (AMD EPYC)."]}}